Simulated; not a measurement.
{"formula": "NaLiReCl6", "space_group": "P-31c", "property": "refractive index and optical absorption", "method": {"name": "r²SCAN by independent particles, moved to HSE06's gap, without excitons, local fields, phonons or spin–orbit coupling", "program": "dft", "known_error": "We have no test on magnets, and in our tests on 54 other crystals with direct gaps over 1.2 eV, it missed the refractive index measured below the gap by 3% on average."}, "notes": ["In a magnet one shift for all transitions is crude, and those within an ion's own shell, which colour many such crystals, are missing. If p, d or f levels of Re form a band edge, spin–orbit coupling mixes them, which can brighten a weak or forbidden transition, though not one that parity forbids.", "Spin–orbit coupling, which is left out, may change the gap and this spectrum.", "The onsets share the error of HSE06's gap. In our one test on a magnet of a 4d or 5d metal HSE06's gap was about 2 eV wider than the measured one, and in 44 magnetic insulators of 3d metals it missed by 0.7 eV on average.", "The remaining notes are on the crystal's structure and ground state.", "With spin–orbit coupling a gap in r²SCAN is usually too narrow, so it needn't be nearer the real one than the gap without.", "The magnetic orders were compared without spin–orbit coupling, which is strong on Re, and can change which is lowest.", "r²SCAN can choose the wrong magnetic order, or give one to a crystal that really has none."], "caution": "Some of these results are doubtful; see the notes after them.", "structure": {"cell": {"a": 6.351, "c": 12.081}, "sites": [["Na", "2b", 0, 0, 0], ["Li", "2c", "1/3", "2/3", 0.25], ["Re", "2d", "2/3", "1/3", 0.25], ["Cl", "12i", 0.0211, 0.3698, 0.6371]], "relaxed_in": "r²SCAN", "starting_structure": "a calculated one from the Alexandria database"}, "values": {"refractive_index_at_long_wavelengths": 1.86, "electronic_permittivity": 3.45, "refractive_index_at_589_nm": 1.91, "refractive_index_at_589_nm_by_polarisation": {"across c": 1.92, "along c": 1.9}, "birefringence_at_long_wavelengths": 0.014, "birefringence_at_589_nm": 0.018, "abbe_number": 19, "onset_of_direct_absorption_at_1_per_μm_eV": 3.17, "onset_above_band_gap_eV": 0.13, "onset_of_direct_absorption_at_10_per_μm_eV": 3.31, "direct_absorption_at_589_nm_per_μm": 0, "efficiency_of_an_ideal_solar_cell_0.5_μm_thick_by_direct_absorption_percent": 2.2}, "ground_state": {"method": "r²SCAN", "program": "dft", "energy_above_hull_meV_per_atom": 0, "magnetic_order": "antiferromagnetic"}, "notes_on_the_results": {"notes": ["Every transition is moved up by 1.09 eV, which makes the least direct gap 3.05 eV, as in HSE06. That is also its band gap, to within 0.02 eV.", "The transition across r²SCAN's least direct gap is forbidden or nearly so: its Kane energy 2|p|²/m is under 0.01 eV. The first transition at that point whose mean Kane energy is 1 eV or more lies 2.04 eV higher.", "The polarisations' onsets lie close together: their spread, from where one reaches 1 per μm to where all do, is 0.06 eV.", "Up to 10 eV, the mean ε₂, smoothed by 0.1 eV, has 5 peaks, of which the lowest in energy and the most prominent are 0.80 at 3.3 eV, 3.8 at 5.2 eV, 2.8 at 6.7 eV and 4.3 at 8.5 eV.", "Sunlight (AM1.5G) offers 1.7 mA/cm² above the band gap of 3.04 eV, of which a film 500 nm thick on a mirror, with no reflection at its front, absorbs 0.9. With only the radiative loss of a perfect absorber with that gap, a film's efficiency would be 2.2%.", "The order of its spins splits polarisations that the given structure makes alike, so the spread of the onsets is unsure, and the birefringence may owe something to that order.", "The remaining notes are on the crystal's structure and ground state.", "The ground state's band edges weren't searched for again with spin–orbit coupling, so its gap with that may be too wide.", "Without a U, the gap in r²SCAN of a compound with moments on an open d shell can be several times too narrow."]}, "run_times": {"this_property": ["HSE06 single point with band energies (36 atoms, 8 k-points, bands at 4 k-points, spin-polarised): 85 s on 32 vCPUs (Intel Xeon).", "r²SCAN single point with independent-particle optics (36 atoms, 54 k-points, 313 bands, k·p interpolation between the k-points, spin-polarised): 3.5 min on 16 vCPUs (Intel Xeon).", "r²SCAN single point with independent-particle optics (36 atoms, 54 k-points, 1 k-point for the optics, 81 empty bands, spin-polarised): 1.7 min on 16 vCPUs (Intel Xeon).", "Together these used 2.1 vCPU-hours."]}}